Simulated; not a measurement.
{"formula": "Ca2GaRhO5", "space_group": "Cmc2_1", "property": "refractive index and optical absorption", "method": {"name": "r²SCAN by independent particles, moved to HSE06's gap, without excitons, local fields, phonons or spin–orbit coupling", "program": "dft", "known_error": "In our tests on 54 crystals with direct gaps over 1.2 eV, it missed the refractive index measured below the gap by 3% on average, while Abbe numbers were about a quarter too high, and absorption near the edge was often only half the measured."}, "notes": ["If this gap lies between the filled and the empty d levels of Rh, excitations within that shell can absorb light far below it.", "The onsets share the error of HSE06's gap. In our tests on 13 compounds of Ru, Rh or Os without moments, to which it gave under 2.3 eV, HSE06's gap was always wider than the measured one, by 0.35 eV on average.", "The remaining notes are on the crystal's structure and ground state.", "In our tests on compounds of Rh, Ir, Pd, Pt or Au with oxygen or a halogen, the gap in r²SCAN was typically 30 to 50% narrower than HSE06's, which may itself be too wide."], "structure": {"cell": {"a": 3.219, "b": 12.875, "c": 10.188}, "sites": [["Ca", "4a", 0, 0.0976, 0], ["Ca", "4a", 0, 0.1455, 0.3691], ["Ga", "4a", 0, 0.466, 0.2206], ["Rh", "4a", 0, 0.2193, 0.642], ["O", "4a", 0, 0.0616, 0.6294], ["O", "4a", 0, 0.2726, 0.011], ["O", "4a", 0, 0.3085, 0.2651], ["O", "4a", 0, 0.3823, 0.6697], ["O", "4a", 0, 0.4961, 0.8931]], "relaxed_in": "r²SCAN", "starting_structure": "a calculated one from the Alexandria database"}, "values": {"refractive_index_at_long_wavelengths": 2.11, "electronic_permittivity": 4.45, "refractive_index_at_589_nm": 2.18, "refractive_index_at_589_nm_by_polarisation": {"along a": 2.28, "along b": 2.17, "along c": 2.09}, "birefringence_at_long_wavelengths": 0.156, "birefringence_at_589_nm": 0.189, "abbe_number": 20, "onset_of_direct_absorption_at_1_per_μm_eV": 3.46, "onset_above_band_gap_eV": 0.14, "onset_of_direct_absorption_at_10_per_μm_eV": 3.74, "direct_absorption_at_589_nm_per_μm": 0, "efficiency_of_an_ideal_solar_cell_0.5_μm_thick_by_direct_absorption_percent": 1.5}, "ground_state": {"method": "r²SCAN", "program": "dft", "energy_above_hull_meV_per_atom": 28, "magnetic_order": "none"}, "notes_on_the_results": {"notes": ["Every transition is moved up by 1.45 eV, which makes the least direct gap 3.32 eV, as in HSE06. That is also its band gap.", "The transition across r²SCAN's least direct gap, at Γ, is forbidden or nearly so: its Kane energy 2|p|²/m is under 0.01 eV. The first transition at that point whose mean Kane energy is 1 eV or more lies 2.02 eV higher.", "The polarisations' onsets lie close together: their spread, from where one reaches 1 per μm to where all do, is 0.04 eV.", "Up to 10 eV, the mean ε₂, smoothed, has peaks of 2.3 at 4.3 eV and 5.7 at 6.5 eV."]}, "run_times": {"this_property": ["HSE06 single point with band energies (18 atoms, 81 k-points, bands at 8 k-points): 66 s on 16 vCPUs (AMD EPYC).", "r²SCAN single point with independent-particle optics, 2 runs (18 atoms, 96 k-points): 41 s (1 k-point for the optics, 55 empty bands) and 7.1 min (79 empty bands) on 4 vCPUs (AMD EPYC).", "Together these used 49 vCPU-minutes."]}}